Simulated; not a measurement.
{"formula": "CoTiO3", "space_group": "R-3", "property": "a calculation that gave no result", "of": "the paramagnet's gap, local moment and mass enhancement, from its frontier d bands alone", "method": {"name": "DMFT on the frontier bands, starting from the crystal as relaxed in r²SCAN+U (U = 2.3 eV on Co and 1.4 eV on Ti)", "program": "Quantum ESPRESSO 7.5", "settings": {"bands": "r2scan", "kelvin": 600}, "in_general": "Dynamical mean-field theory, by quantum Monte Carlo without magnetic order, on only the r²SCAN d bands at the Fermi level, which must stand apart. U and J come from the constrained RPA, raised by 15% (PBEsol's by 30%) where only some d orbitals count. Only density–density terms are kept. Correlations between atoms, spin–orbit coupling and other bands, which may narrow a gap, are left out. Quantum ESPRESSO gives the bands, our DFT code U and J, w2dynamics the impurity's solution, and TRIQS the lattice sums. Our own scripts choose the bands, run the loop, fit the self-energy, and derive gaps, masses and γ."}, "notes": ["Its times may leave out other runs that it had begun."], "structure": {"cell": {"a": 5.08, "c": 13.897}, "sites": [["Co", "6c", 0, 0, 0.1432], ["Ti", "6c", 0, 0, 0.3546], ["O", "18f", 0.0183, 0.3719, 0.9208]], "relaxed_in": "r²SCAN+U (U = 2.3 eV on Co and 1.4 eV on Ti)", "starting_structure": "a measured one from the Crystallography Open Database"}, "notes_on_the_results": {"notes": ["In r²SCAN without spin, more than one kind of site has d states on both sides of the Fermi level (Co and Ti), and this method takes only one."]}, "run_times": {"this_calculation": ["Quantum ESPRESSO, r²SCAN ground state and orbital-projected bands (10 atoms): 5.1 min on 16 vCPUs (AMD EPYC)."]}}